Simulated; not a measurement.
{"formula": "La2NiCu3Ge4", "space_group": "P-4m2", "property": "plasma frequency and Fermi velocity", "method": {"name": "r²SCAN", "program": "The DFT code and BoltzTraP2 26.3.1", "known_error": "In our tests on 28 metals, its plasma frequencies missed the measured ones by 13% in the median and were mostly too high, most of all in the magnets Fe and FeSn, at 1.7 and 2.6 times the measured."}, "notes": ["BoltzTraP2 interpolated the bands from 4807 irreducible k-points. The sums over the Fermi surface are at 300 K, without spin–orbit coupling. The plasma frequency is Drude's, unscreened. All electrons are taken to have one mean free path λ, which isn't calculated. Correlations that make electrons heavier are left out."], "structure": {"cell": {"a": 4.25, "c": 9.896}, "sites": [["La", "2g", 0, 0.5, 0.2441], ["Ni", "1a", 0, 0, 0], ["Cu", "1b", 0.5, 0.5, 0], ["Cu", "2g", 0, 0.5, 0.6291], ["Ge", "1c", 0.5, 0.5, 0.5], ["Ge", "1d", 0, 0, 0.5], ["Ge", "2g", 0, 0.5, 0.8785]], "relaxed_in": "r²SCAN", "starting_structure": "a calculated one from the Alexandria database"}, "values": {"plasma_frequency_eV": 4.24, "rms_fermi_velocity_1e5_m_per_s": 5.12, "resistivity_times_mean_free_path_1e-16_ohm_m2": 14.9, "lowest_plasma_frequency_eV": 3.32, "highest_plasma_frequency_eV": 4.63, "resistivity_times_mean_free_path_along_best_axis_1e-16_ohm_m2": 12.7, "resistivity_times_mean_free_path_along_worst_axis_1e-16_ohm_m2": 22.9}, "ground_state": {"method": "r²SCAN", "program": "dft", "energy_above_hull_meV_per_atom": 50, "magnetic_order": "none"}, "notes_on_the_results": {"notes": ["The plasma frequency is 4.63 eV in the ab plane and 3.32 along c, with a root mean square of 4.24. On their own k-mesh, these sums have 0.47 states per eV and atom at the Fermi level.", "The resistivity times λ is 12.7 × 10⁻¹⁶ Ω m² in the ab plane and 22.9 along c, with a harmonic mean of 14.9."]}, "run_times": {"this_property": ["r²SCAN single point with band energies (10 atoms, 256 k-points, bands at 50 k-points): 30 s on 4 vCPUs (AMD EPYC).", "r²SCAN single point with band energies, 14 runs (10 atoms, 256 k-points): from 12 s (bands at 126 k-points) to 62 s (bands at 320 k-points) on 16 vCPUs, summing to 8.6 min.", "BoltzTraP2, band interpolation and Boltzmann transport, 5 runs (10 atoms, 5 bands): from 4 s (50 irreducible k-points) to 26 s (1,792 irreducible k-points) on 4 vCPUs (AMD EPYC), summing to 45 s.", "BoltzTraP2, band interpolation and Boltzmann transport (10 atoms, 5 bands, 4,807 irreducible k-points): 1.8 min on 32 vCPUs (AMD EPYC).", "Together these used 3.4 vCPU-hours."]}}